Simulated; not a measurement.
{"material": "β-Al₀.₅Ga₁.₅O₃/β-Al₁.₂₅Ga₀.₇₅O₃ on β-Al₀.₇₅Ga₁.₂₅O₃(−201)", "family": "junctions of β-Ga₂O₃'s alloys", "design": {"substrate": "beta-Al0.75Ga1.25O3", "face": "-201", "first": "beta-Al0.5Ga1.5O3", "second": "beta-Al1.25Ga0.75O3"}, "junction": "β-Al₀.₅Ga₁.₅O₃/β-Al₁.₂₅Ga₀.₇₅O₃ on β-Al₀.₇₅Ga₁.₂₅O₃(−201)", "structure": "β-gallia", "substrate": "β-Al₀.₇₅Ga₁.₂₅O₃", "face": "(−201)", "method": {"program": "dft", "version": "0.2.0 for most permittivities and relaxations of superlattices", "settings": "PAW at 520 eV. Each layer is relaxed in r²SCAN as a strained bulk crystal. Its band edges are those of a dielectric-dependent hybrid, which is PBE0 with its share of exact exchange set once to the inverse of the layer's electronic permittivity in r²SCAN. r²SCAN adds the shifts from a finer k-mesh and from spin–orbit coupling. The potentials at the atoms of an r²SCAN superlattice line up the two layers, whose middles are held while the interfaces relax, and the barriers are the mean of its two interfaces'."}, "check_against_measurements": {"summary": "The barrier for electrons was compared with 10 measured junctions of β-(Al,Ga)₂O₃ on β-Ga₂O₃ (Bhuiyan et al., 2020, 2021 and 2023; Wakabayashi et al., 2018), each a valence offset from photoemission plus measured gaps, with up to 52% Al, which was rounded to eighths. Its mean error was 0.07 eV in a value and 0.12 eV in a change between two junctions, but nine of the ten come from one laboratory and are uncertain by 0.15 to 0.2 eV, and four are on (100), which isn't offered here since its calculated value depends by up to 0.2 eV on where the alloy's cell is cut. The barrier for holes, on which the type of alignment rests, failed its check, and the face's effect, alloys with In or more Al, other substrates and the gaps are unchecked.", "properties": {"barrier for electrons": {"bar": "met", "least_change_taken_as_resolved": "0.2 eV"}}, "failed": {"barrier for holes": "an error in a change of 0.133 eV, against a bar of 0.06 and 0.125 for predicting no change"}}, "warnings": "An alloy is one small ordered cell, the interfaces are undoped, and the atoms don't vibrate. Whether a layer could be grown, or would relax its strain, separate or take another structure, is untested.", "definitions": "The barrier for electrons is the second layer's conduction edge less the first's, and that for holes is the first's valence edge less the second's. Of the four methods, the last is the result, and the only one that the check against measurements speaks of. The substrate only sets the lattice in the plane. Strain is positive under tension, against a lattice that in an alloy is interpolated linearly between calculated ones.", "barriers_from_the_first_layer_into_the_second_eV": {"r²SCAN": {"electrons": 0.669, "holes": 0.035}, "HSE06": {"electrons": 0.629, "holes": 0.063}, "dielectric-dependent hybrid": {"electrons": 0.728, "holes": 0.24}, "that hybrid with spin–orbit coupling": {"electrons": 0.728, "holes": 0.239}}, "calculated_alignment": "straddling (type I)", "layers": [{"material": "β-Al₀.₅Ga₁.₅O₃", "is_an_ordered_model_of_an_alloy": true, "strains_along_the_cell_vectors_in_the_plane_percent": [-0.47, -0.53], "principal_strains_in_the_plane_percent": [-0.53, -0.47], "strain_along_the_growth_percent": 0.32, "mean_bonds_A": {"Al–O": 1.936, "Ga–O": 1.985, "Ga–O in tetrahedra": 1.841}, "electronic_permittivity_r2scan": 3.55, "share_of_exact_exchange": 0.282, "orbitals_of_the_edges_r2scan": {"valence": {"O 2p": 0.984, "Ga 4p": 0.006, "Ga 3d": 0.006}, "conduction": {"O 2s": 0.308, "O 2p": 0.046, "Al 3s": 0.074, "Ga 4s": 0.558, "Ga 4p": 0.014}}, "gap_eV": {"r²SCAN": 3.412, "HSE06": 4.547, "dielectric-dependent hybrid": 5.61, "that hybrid with spin–orbit coupling": 5.61}, "structure_before_relaxing_A": {"symbols": ["O", "O", "O", "O", "O", "O", "O", "O", "O", "O", "O", "O", "Al", "Ga", "Al", "Ga", "Ga", "Ga", "Ga", "Ga"], "cell": [[14.530355, 0.0, 0.0], [0.0, 2.991, 0.0], [3.408536, 0.0, 4.665916]], "positions": [[3.253404, 0.0, 1.012504], [10.518581, 1.4955, 1.012504], [12.882725, 0.0, 1.026501], [5.617547, 1.4955, 1.026501], [8.110318, 0.0, 1.236468], [15.375496, 1.4955, 1.236468], [9.828573, 0.0, 3.429448], [2.563396, 1.4955, 3.429448], [5.056167, 0.0, 3.639414], [12.321345, 1.4955, 3.639414], [14.685488, 0.0, 3.653412], [7.42031, 1.4955, 3.653412], [4.960772, 0.0, 0.027995], [12.22595, 1.4955, 0.027995], [12.97812, 0.0, 4.63792], [5.712942, 1.4955, 4.63792], [14.53491, 0.0, 1.796378], [7.269732, 1.4955, 1.796378], [3.403982, 0.0, 2.869538], [10.669159, 1.4955, 2.869538]]}, "structure_after_relaxing_A": {"symbols": ["O", "O", "O", "O", "O", "O", "O", "O", "O", "O", "O", "O", "Al", "Ga", "Al", "Ga", "Ga", "Ga", "Ga", "Ga"], "cell": [[14.530355, 0.0, 0.0], [0.0, 2.991, 0.0], [3.395343, 0.0, 4.666874]], "positions": [[3.318521, 0.0, 0.985241], [10.461355, 1.4955, 1.009817], [12.85349, 0.0, 1.054022], [5.62121, 1.4955, 0.967613], [8.137492, 0.0, 1.20132], [15.38562, 1.4955, 1.230994], [9.788206, 0.0, 3.465554], [2.540078, 1.4955, 3.43588], [5.072208, 0.0, 3.612851], [12.304488, 1.4955, 3.69926], [14.607178, 0.0, 3.681633], [7.464343, 1.4955, 3.657057], [4.98615, 0.0, -0.002398], [12.199418, 1.4955, 0.023009], [12.939549, 0.0, 4.669272], [5.72628, 1.4955, 4.643865], [14.509429, 0.0, 1.8244], [7.259099, 1.4955, 1.794038], [3.41627, 0.0, 2.842474], [10.666599, 1.4955, 2.872836]]}}, {"material": "β-Al₁.₂₅Ga₀.₇₅O₃", "is_an_ordered_model_of_an_alloy": true, "strains_along_the_cell_vectors_in_the_plane_percent": [0.95, 1.12], "principal_strains_in_the_plane_percent": [0.95, 1.12], "strain_along_the_growth_percent": -0.71, "mean_bonds_A": {"Al–O": 1.942, "Al–O in tetrahedra": 1.789, "Ga–O in tetrahedra": 1.843}, "electronic_permittivity_r2scan": 3.26, "share_of_exact_exchange": 0.307, "orbitals_of_the_edges_r2scan": {"valence": {"O 2p": 0.978, "Al 3p": 0.007, "Ga 4p": 0.007}, "conduction": {"O 2s": 0.307, "O 2p": 0.063, "Al 3s": 0.243, "Ga 4s": 0.376, "Ga 4p": 0.006}}, "gap_eV": {"r²SCAN": 4.116, "HSE06": 5.239, "dielectric-dependent hybrid": 6.578, "that hybrid with spin–orbit coupling": 6.578}, "structure_before_relaxing_A": {"symbols": ["O", "O", "O", "O", "O", "O", "O", "O", "O", "O", "O", "O", "Al", "Al", "Al", "Al", "Al", "Ga", "Ga", "Ga"], "cell": [[14.530355, 0.0, 0.0], [0.0, 2.991, 0.0], [3.336202, 0.0, 4.565992]], "positions": [[3.237707, 0.0, 0.99082], [10.502885, 1.4955, 0.99082], [12.866811, 0.0, 1.004518], [5.601634, 1.4955, 1.004518], [8.09115, 0.0, 1.209988], [15.356327, 1.4955, 1.209988], [9.775408, 0.0, 3.356004], [2.51023, 1.4955, 3.356004], [4.999746, 0.0, 3.561474], [12.264924, 1.4955, 3.561474], [14.62885, 0.0, 3.575172], [7.363673, 1.4955, 3.575172], [4.960338, 0.0, 0.027396], [12.225516, 1.4955, 0.027396], [12.90622, 0.0, 4.538596], [5.641042, 1.4955, 4.538596], [14.507061, 0.0, 1.757907], [7.241884, 1.4955, 1.757907], [3.359496, 0.0, 2.808085], [10.624674, 1.4955, 2.808085]]}, "structure_after_relaxing_A": {"symbols": ["O", "O", "O", "O", "O", "O", "O", "O", "O", "O", "O", "O", "Al", "Al", "Al", "Al", "Al", "Ga", "Ga", "Ga"], "cell": [[14.530355, 0.0, 0.0], [0.0, 2.991, 0.0], [3.400135, 0.0, 4.561492]], "positions": [[3.249731, -0.0, 0.975117], [10.560641, 1.4955, 0.95568], [12.936346, -0.0, 0.956943], [5.588854, 1.4955, 0.971198], [8.166638, -0.0, 1.159987], [15.351067, 1.4955, 1.208008], [9.768862, 0.0, 3.393295], [2.50846, 1.4955, 3.375712], [5.050371, 0.0, 3.629187], [12.335211, 1.4955, 3.589908], [14.666368, -0.0, 3.541921], [7.382665, 1.4955, 3.599613], [4.925892, -0.0, 0.010716], [12.233141, 1.4955, 0.01435], [13.009988, -0.0, 4.526999], [5.695576, 1.4955, 4.581751], [14.534619, -0.0, 1.736166], [7.260431, 1.4955, 1.732517], [3.40831, 0.0, 2.832239], [10.671735, 1.4955, 2.823607]]}}], "superlattice": {"thicknesses_A": {"β-Al₀.₅Ga₁.₅O₃": 14.0, "β-Al₁.₂₅Ga₀.₇₅O₃": 13.7}, "atoms_held": [1, 4, 7, 10, 13, 16, 19, 22, 25, 28, 31, 34, 37, 40, 43, 46, 49, 52, 55, 58, 61, 64, 67, 70, 73, 76, 79, 82, 85, 88, 91, 94, 97, 100, 103, 106, 109, 112, 115, 118], "structure_before_relaxing_A": {"symbols": ["O", "O", "O", "O", "O", "O", "O", "O", "O", "O", "O", "O", "O", "O", "O", "O", "O", "O", "O", "O", "O", "O", "O", "O", "O", "O", "O", "O", "O", "O", "O", "O", "O", "O", "O", "O", "Al", "Al", "Al", "Ga", "Ga", "Ga", "Al", "Al", "Al", "Ga", "Ga", "Ga", "Ga", "Ga", "Ga", "Ga", "Ga", "Ga", "Ga", "Ga", "Ga", "Ga", "Ga", "Ga", "O", "O", "O", "O", "O", "O", "O", "O", "O", "O", "O", "O", "O", "O", "O", "O", "O", "O", "O", "O", "O", "O", "O", "O", "O", "O", "O", "O", "O", "O", "O", "O", "O", "O", "O", "O", "Al", "Al", "Al", "Al", "Al", "Al", "Al", "Al", "Al", "Al", "Al", "Al", "Al", "Al", "Al", "Ga", "Ga", "Ga", "Ga", "Ga", "Ga", "Ga", "Ga", "Ga"], "cell": [[14.530355, 0.0, 0.0], [0.0, 2.991, 0.0], [5.856079, 0.0, 27.685098]], "positions": [[3.318521, 0.0, 0.985241], [6.713864, 0.0, 5.652115], [10.109207, 0.0, 10.318989], [10.461355, 1.4955, 1.009817], [13.856698, 1.4955, 5.676691], [2.721686, 1.4955, 10.343565], [12.85349, 0.0, 1.054022], [1.718478, 0.0, 5.720896], [5.113821, 0.0, 10.38777], [5.62121, 1.4955, 0.967613], [9.016553, 1.4955, 5.634487], [12.411896, 1.4955, 10.301361], [8.137492, 0.0, 1.20132], [11.532835, 0.0, 5.868194], [14.928178, 0.0, 10.535068], [0.855265, 1.4955, 1.230994], [4.250608, 1.4955, 5.897868], [7.645951, 1.4955, 10.564742], [9.788206, 0.0, 3.465554], [13.183549, 0.0, 8.132428], [16.578892, 0.0, 12.799302], [2.540078, 1.4955, 3.43588], [5.935421, 1.4955, 8.102754], [9.330764, 1.4955, 12.769628], [5.072208, 0.0, 3.612851], [8.467551, 0.0, 8.279725], [11.862894, 0.0, 12.946599], [12.304488, 1.4955, 3.69926], [15.699831, 1.4955, 8.366134], [4.564819, 1.4955, 13.033008], [14.607178, 0.0, 3.681633], [3.472166, 0.0, 8.348507], [6.867509, 0.0, 13.015381], [7.464343, 1.4955, 3.657057], [10.859686, 1.4955, 8.323931], [14.255029, 1.4955, 12.990805], [10.842229, 0.0, 27.6827], [8.381493, 0.0, 4.664476], [11.776836, 0.0, 9.33135], [12.199418, 1.4955, 0.023009], [1.064406, 1.4955, 4.689883], [4.459749, 1.4955, 9.356757], [12.939549, 0.0, 4.669272], [16.334892, 0.0, 9.336146], [5.19988, 0.0, 14.00302], [5.72628, 1.4955, 4.643865], [9.121623, 1.4955, 9.310739], [12.516966, 1.4955, 13.977613], [14.509429, 0.0, 1.8244], [3.374417, 0.0, 6.491274], [6.76976, 0.0, 11.158148], [7.259099, 1.4955, 1.794038], [10.654442, 1.4955, 6.460912], [14.049785, 1.4955, 11.127786], [3.41627, 0.0, 2.842474], [6.811613, 0.0, 7.509348], [10.206956, 0.0, 12.176222], [10.666599, 1.4955, 2.872836], [14.061942, 1.4955, 7.53971], [2.92693, 1.4955, 12.206584], [13.43576, 0.0, 14.975739], [16.835895, 0.0, 19.537231], [5.705675, 0.0, 24.098723], [6.216315, 1.4955, 14.956302], [9.61645, 1.4955, 19.517794], [13.016585, 1.4955, 24.079286], [8.59202, 0.0, 14.957565], [11.992155, 0.0, 19.519057], [15.39229, 0.0, 24.080549], [15.774883, 1.4955, 14.97182], [4.644663, 1.4955, 19.533312], [8.044798, 1.4955, 24.094804], [3.822312, 0.0, 15.160609], [7.222447, 0.0, 19.722101], [10.622582, 0.0, 24.283593], [11.006741, 1.4955, 15.20863], [14.406876, 1.4955, 19.770122], [17.807011, 1.4955, 24.331614], [5.424536, 0.0, 17.393917], [8.824671, 0.0, 21.955409], [12.224806, 0.0, 26.516901], [12.694489, 1.4955, 17.376334], [16.094624, 1.4955, 21.937826], [19.494759, 1.4955, 26.499318], [15.2364, 0.0, 17.629809], [18.636535, 0.0, 22.191301], [7.506315, 0.0, 26.752793], [7.990885, 1.4955, 17.59053], [11.39102, 1.4955, 22.152022], [14.791155, 1.4955, 26.713514], [10.322042, 0.0, 17.542543], [13.722177, 0.0, 22.104035], [17.122312, 0.0, 26.665527], [17.568694, 1.4955, 17.600235], [6.438474, 1.4955, 22.161727], [9.838609, 1.4955, 26.723219], [15.111921, 0.0, 14.011338], [3.981701, 0.0, 18.57283], [7.381836, 0.0, 23.134322], [7.888815, 1.4955, 14.014972], [11.28895, 1.4955, 18.576464], [14.689085, 1.4955, 23.137956], [8.665662, 0.0, 18.527621], [12.065797, 0.0, 23.089113], [15.465932, 0.0, 27.650605], [15.881605, 1.4955, 18.582373], [19.28174, 1.4955, 23.143865], [2.295441, 1.4955, 0.020259], [10.190293, 0.0, 15.736788], [13.590428, 0.0, 20.29828], [16.990563, 0.0, 24.859772], [17.44646, 1.4955, 15.733139], [6.31624, 1.4955, 20.294631], [9.716375, 1.4955, 24.856123], [13.594339, 0.0, 16.832861], [16.994474, 0.0, 21.394353], [5.864254, 0.0, 25.955845], [6.327409, 1.4955, 16.824229], [9.727544, 1.4955, 21.385721], [13.127679, 1.4955, 25.947213]]}, "structure_after_relaxing_A": {"symbols": ["O", "O", "O", "O", "O", "O", "O", "O", "O", "O", "O", "O", "O", "O", "O", "O", "O", "O", "O", "O", "O", "O", "O", "O", "O", "O", "O", "O", "O", "O", "O", "O", "O", "O", "O", "O", "Al", "Al", "Al", "Ga", "Ga", "Ga", "Al", "Al", "Al", "Ga", "Ga", "Ga", "Ga", "Ga", "Ga", "Ga", "Ga", "Ga", "Ga", "Ga", "Ga", "Ga", "Ga", "Ga", "O", "O", "O", "O", "O", "O", "O", "O", "O", "O", "O", "O", "O", "O", "O", "O", "O", "O", "O", "O", "O", "O", "O", "O", "O", "O", "O", "O", "O", "O", "O", "O", "O", "O", "O", "O", "Al", "Al", "Al", "Al", "Al", "Al", "Al", "Al", "Al", "Al", "Al", "Al", "Al", "Al", "Al", "Ga", "Ga", "Ga", "Ga", "Ga", "Ga", "Ga", "Ga", "Ga"], "cell": [[14.530355, 0.0, 0.0], [0.0, 2.991, 0.0], [5.856079, 0.0, 27.685098]], "positions": [[3.276033, -0.0, 0.996858], [6.713864, 0.0, 5.652115], [10.103458, -0.0, 10.324158], [10.470876, 1.4955, 1.004293], [13.856698, 1.4955, 5.676691], [2.725004, 1.4955, 10.342718], [12.865573, 0.0, 1.049069], [1.718478, 0.0, 5.720896], [5.119184, 0.0, 10.39422], [5.602492, 1.4955, 0.997178], [9.016553, 1.4955, 5.634487], [12.409102, 1.4955, 10.297126], [8.134904, -0.0, 1.200875], [11.532835, 0.0, 5.868194], [14.929873, 0.0, 10.533723], [0.904733, 1.4955, 1.219911], [4.250608, 1.4955, 5.897868], [7.639337, 1.4955, 10.553662], [9.786885, 0.0, 3.45886], [13.183549, 0.0, 8.132428], [16.590569, 0.0, 12.795946], [2.544869, 1.4955, 3.449172], [5.935421, 1.4955, 8.102754], [9.272937, 1.4955, 12.771187], [5.074007, 0.0, 3.613997], [8.467551, 0.0, 8.279725], [11.817251, -0.0, 12.954043], [12.303886, 1.4955, 3.701112], [15.699831, 1.4955, 8.366134], [4.60192, 1.4955, 13.007793], [14.610261, 0.0, 3.669877], [3.472166, 0.0, 8.348507], [6.933179, 0.0, 13.028164], [7.465344, 1.4955, 3.659843], [10.859686, 1.4955, 8.323931], [14.234435, 1.4955, 12.976989], [10.808024, -0.0, 27.724943], [8.381493, 0.0, 4.664476], [11.773181, -0.0, 9.332121], [12.195769, 1.4955, 0.014434], [1.064406, 1.4955, 4.689883], [4.465348, 1.4955, 9.359951], [12.94127, 0.0, 4.665953], [16.334892, 0.0, 9.336146], [5.255526, 0.0, 13.967267], [5.72634, 1.4955, 4.647218], [9.121623, 1.4955, 9.310739], [12.473919, 1.4955, 13.981495], [14.535779, 0.0, 1.80496], [3.374417, 0.0, 6.491274], [6.778668, 0.0, 11.169987], [7.258403, 1.4955, 1.799772], [10.654442, 1.4955, 6.460912], [14.046295, 1.4955, 11.115577], [3.414427, -0.0, 2.853882], [6.811613, 0.0, 7.509348], [10.157388, -0.0, 12.185274], [10.670235, 1.4955, 2.873244], [14.061942, 1.4955, 7.53971], [2.944566, 1.4955, 12.202479], [13.482689, 0.0, 14.963311], [16.835895, 0.0, 19.537231], [5.710325, 0.0, 24.096605], [6.207536, 1.4955, 14.962584], [9.61645, 1.4955, 19.517794], [13.012971, 1.4955, 24.079292], [8.580804, -0.0, 14.960694], [11.992155, 0.0, 19.519057], [15.386334, -0.0, 24.073854], [15.796668, 1.4955, 14.940714], [4.644663, 1.4955, 19.533312], [8.046817, 1.4955, 24.099976], [3.827409, 0.0, 15.161108], [7.222447, 0.0, 19.722101], [10.620021, -0.0, 24.284149], [10.957404, 1.4955, 15.222635], [14.406876, 1.4955, 19.770122], [17.809346, 1.4955, 24.339994], [5.425956, -0.0, 17.400828], [8.824671, 0.0, 21.955409], [12.215816, -0.0, 26.518692], [12.691307, 1.4955, 17.364268], [16.094624, 1.4955, 21.937826], [19.554858, 1.4955, 26.504292], [15.235585, 0.0, 17.628374], [18.636535, 0.0, 22.191301], [7.552426, 0.0, 26.751112], [7.99162, 1.4955, 17.589827], [11.39102, 1.4955, 22.152022], [14.756218, 1.4955, 26.738266], [10.319184, -0.0, 17.552555], [13.722177, 0.0, 22.104035], [17.05725, -0.0, 26.652821], [17.56828, 1.4955, 17.597312], [6.438474, 1.4955, 22.161727], [9.862027, 1.4955, 26.737151], [15.149384, 0.0, 13.96684], [3.981701, 0.0, 18.57283], [7.38522, 0.0, 23.133332], [7.889955, 1.4955, 14.021965], [11.28895, 1.4955, 18.576464], [14.683559, 1.4955, 23.134242], [8.664541, -0.0, 18.531624], [12.065797, 0.0, 23.089113], [15.411027, -0.0, 27.686997], [15.881668, 1.4955, 18.579151], [19.28174, 1.4955, 23.143865], [2.341027, 1.4955, 0.020414], [10.163606, -0.0, 15.753384], [13.590428, 0.0, 20.29828], [16.979926, -0.0, 24.850131], [17.44942, 1.4955, 15.727016], [6.31624, 1.4955, 20.294631], [9.720133, 1.4955, 24.869077], [13.597096, 0.0, 16.821831], [16.994474, 0.0, 21.394353], [5.915593, 0.0, 25.948924], [6.324483, 1.4955, 16.824911], [9.727544, 1.4955, 21.385721], [13.112007, 1.4955, 25.949505]]}}, "run_times": ["r²SCAN relaxation of a strained layer in the DFT code, 2 runs (20 atoms): 33 to 47 s each on 16 vCPUs (AMD EPYC, Intel Xeon).", "r²SCAN bands and permittivity of a strained layer in the DFT code, 2 runs (20 atoms): 56 to 59 s each on 16 vCPUs (AMD EPYC, Intel Xeon).", "r²SCAN, HSE06, dielectric-dependent hybrid and spin–orbit levels of a strained layer in the DFT code, 2 runs (20 atoms): 32 to 63 s each on 16 vCPUs (AMD EPYC, Intel Xeon).", "r²SCAN relaxation of the superlattice (120 atoms): 50 s on 16 vCPUs (AMD EPYC)."]}